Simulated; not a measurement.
{"formula": "KYZnTe3", "space_group": "Cmcm", "property": "band gap", "method": {"name": "HSE06, without phonons or spin–orbit coupling, but for the values that name the coupling", "program": "dft", "known_error": "In our tests on 150 semiconductors to which it gave 1 to 4 eV, HSE06 missed the measured gap by 0.3 eV on average, and was up to about 1 eV too narrow in ionic ones."}, "notes": ["The change that spin–orbit coupling makes to the gap is from HSE06 made self-consistent with it.", "In our tests on 16 gaps under 4 eV, HSE06 with the coupling was 0.2 eV narrower than measured on average, and it can be 1 eV narrower in an ionic crystal.", "Coordinates of k are in the reciprocal axes of the conventional cell."], "structure": {"cell": {"a": 4.357, "b": 15.396, "c": 11.595}, "sites": [["K", "4c", 0, 0.2489, 0.25], ["Y", "4a", 0, 0, 0], ["Zn", "4c", 0, 0.5368, 0.25], ["Te", "4c", 0, 0.9297, 0.25], ["Te", "8f", 0, 0.3671, 0.5621]], "relaxed_in": "r²SCAN+rVV10", "starting_structure": "a calculated one from the Alexandria database"}, "values": {"band_gap_eV": 2.07, "gap_type": "indirect", "valence_top_at": "Γ", "conduction_bottom_at": "zone-boundary point k = (0, 1, 0)", "least_direct_gap_eV": 2.13, "least_direct_gap_at": "Γ", "band_gap_with_spin_orbit_eV": 1.82, "least_direct_gap_with_spin_orbit_eV": 1.88}, "ground_state": {"method": "r²SCAN+rVV10", "program": "dft", "energy_above_hull_meV_per_atom": 15, "band_gap_eV": 1.69, "band_gap_with_spin_orbit_eV": 1.47, "magnetic_order": "none"}, "run_times": {"this_property": ["HSE06 single point with band energies (12 atoms, 24 k-points, bands at 3 k-points): 23 s on 16 vCPUs (Intel Xeon).", "HSE06 single point (12 atoms, 12 k-points): 8 s on 16 vCPUs (Intel Xeon).", "HSE06+SOC single point (12 atoms, 12 k-points): 74 s on 16 vCPUs (Intel Xeon).", "Together these used 28 vCPU-minutes."]}}